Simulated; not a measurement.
{"formula": "V6ReOs", "space_group": "P4/mmm", "property": "Bader charges", "method": {"name": "r²SCAN, with Bader's analysis of the density", "program": "our DFT code", "known_error": "In our tests on over 100 crystals, our DFT code's and VASP's mean charges of an element differed by 0.01 e in the median, and by about 0.3 e at most, in perchlorates, where our DFT code's match a calculation with all the electrons."}, "notes": ["Sites are numbered by element in the order of the structure's list, and are given only where an element's atoms differ by 0.05 e or more.", "A Bader charge is not an oxidation state: in a salt it's usually smaller, and in an alloy it also counts how the atoms share the space.", "Our own script averages the atoms' charges, and gives any maximum of the density on a bond between two like atoms of a non-metal or metalloid to those atoms.", "Electrons between the atoms, as in an electride, count as an atom's unless the density has a maximum there.", "The values leave out spin–orbit coupling."], "values": {"mean_charges_e": {"V": 0.7, "Re": -1.96, "Os": -2.24}, "charges_of_unlike_sites_e": {"V1": 0.57, "V2": 0.56, "V3": 0.77}, "mean_basin_volumes_Å3": {"V": 10.4, "Re": 21.8, "Os": 22.2}}, "structure": {"cell": {"a": 4.225, "c": 5.981}, "sites": [["V", "1a", 0, 0, 0], ["V", "1d", 0.5, 0.5, 0.5], ["V", "4i", 0, 0.5, 0.2496], ["Re", "1b", 0, 0, 0.5], ["Os", "1c", 0.5, 0.5, 0]], "relaxed_in": "r²SCAN", "starting_structure": "a calculated one from the Open Quantum Materials Database"}, "ground_state": {"method": "r²SCAN", "program": "our DFT code", "energy_above_hull_meV_per_atom": 5, "magnetic_order": "none"}, "run_times": {"this_property": ["Our DFT code, r²SCAN single point with Bader charges (8 atoms, 810 k-points): 40 s on 4 vCPUs (Intel Xeon)."]}}